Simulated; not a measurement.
{"fragment": "HCHO", "formula": "CH2O", "covered_by": "acac*, 3 in the cell, or 1.9 a nm²", "abbreviations": {"acac": "acetylacetonate, C5H7O2"}, "face": "Rh(111)", "about": "Part of a network of reactions for the thermal atomic layer deposition of Rh on itself. The slab was cut from the crystal at rev-vdW-DF2's lattice (a = 3.811 Å), and is 6.6 Å thick, with its lowest 50% of atoms held. In rev-vdW-DF2's tests of this slab with Cl, CO and an adatom, a finer k-mesh than the energies' moved an energy of adsorption by up to 0.01 eV (0.6%), a wider cell (where the site was the same) by 0.04 eV (2.1%), and more held layers by 0.06 eV (3.0%), where the percentages are of those energies' mean size. The clean slab has no moment in rev-vdW-DF2, but r²SCAN+rVV10 has a magnetic state that is 3 meV an atom lower, which isn't used.", "method": "Plane-wave PAW DFT in our DFT code. rev-vdW-DF2 made the structures and vibrations, from starts that learned potentials proposed, and r²SCAN+rVV10, optB88-vdW and RPBE are single points on those structures. optB88-vdW is close kin to rev-vdW-DF2, so their agreement shows little. RPBE has no dispersion, so it binds large fragments too weakly, to the slab and to each other. A star marks what is adsorbed. Energies are electronic, with no zero-point energy unless they say so. PET-MAD ran with D3 dispersion. The slab is Rh100, with its lowest 50 atoms held, in a cell of 1.57 nm² by 25 Å, with a dipole correction. Its k-mesh is 2×2 shifted for structures and 3×3 for energies, which are extrapolated from a Gaussian smearing of 0.2 eV. Each energy had a search for lower electronic states. rev-vdW-DF2's also tested for a magnet, and the other methods have spin only where it found one. In a bond or a structure the slab's atoms are marked (s) and the layer's (l), and z is from the slab's highest atom under the layer alone. Atoms count as bonded within 1.22 times the sum of their covalent radii plus 0.1 Å, and hollows of different stacking aren't told apart. Wavenumbers are with the slab held still, so by the reduced mass the stretch of a bond to one of its atoms is too low, by up to about half where that atom is much the lighter. The layer is held still too, so the stretch of a heavy atom's bond to one of its light atoms can be several times too low. The layer's copies are spectators, and whatever the equation names is added to them. Every structure has that same count, which stay whole on the slab but are arranged anew, and its energy is taken against the layer alone, as its own search arranged it, which needn't be the lowest way. What is added can squeeze the spectators into the rest of a small cell, which can cost more than on a wide face at this coverage. Only a metal atom that is added, bare or in a complex, may bond to spectators, and not if one of its ligands is their like. Any other bond to one counts as another species, and so as another step. Whether such a layer would form, or last at a process's temperature, isn't tested here.", "the_layer_alone_in_rev-vdW-DF2": {"copies_by_their_bonds": {"C to 1 Rh (×3); O to 1 Rh; O to 2 Rh": 3}}, "known_errors": ["Against 9 binding energies of H, O and small molecules on Ru, Rh and Ir, derived from measurements, the mean absolute error was 0.33 eV (29% of the mean size) in rev-vdW-DF2, 0.49 (43%) in r²SCAN+rVV10, 0.33 (29%) in optB88-vdW and 0.29 (25%) in RPBE. In rev-vdW-DF2, all of them were too strong. RPBE's error is mostly that of NH₃ and two alkanes, which it binds too weakly or not at all. In rev-vdW-DF2, 7 differences between them of over 0.2 eV (0.61 on average) were 25% off, and 100% had the right sign. So rev-vdW-DF2 missed our pass mark (0.2 eV and 25%, with differences under 50% off and 85% right in sign). Trends between faces are barely tested. No measured case had a halogen, a precursor or a large ligand, or was on Mo or a compound.", "That check is of clean faces. Among spectators only two values were checked, water's binding among O on Ru and CO's barrier to burning among O on Rh (with 0.44 of a layer, against the measured 0.5), and the mean absolute error was 0.18 eV (20% of the mean size) in rev-vdW-DF2, 0.33 (37%) in r²SCAN+rVV10, 0.18 (21%) in optB88-vdW and 0.27 (30%) in RPBE. These are too few for a pass.", "A lower arrangement may exist. A fragment that is no step's reactant has seldom had such a start.", "Of 161 random states and tops on covered faces, a search twice as long from another seed found one lower by over 0.1 eV for 29 (18%), by 1.12 eV at most, and only a higher one for 25. It found one for 1 of the 2 that had none.", "In 14 random cases with no spin in the narrower cells, VASP's r²SCAN+rVV10 gave the saddles' heights over their two ends within 0.008 eV of this program's on average (1.0% of their mean size), and 0.04 eV at worst."], "search": "The learned potential PET-MAD relaxed 73 starts, and then 32 changes to the lowest. Some were set aside, as it broke up (1 start). Another learned potential relaxed the lowest again. DFT relaxed 4 of the proposed structures.", "reaction": "HCHO(g) → HCHO*", "its_energy_eV": {"covered": {"rev-vdW-DF2": -1.12, "r²SCAN+rVV10": -1.36, "optB88-vdW": -1.15, "RPBE": -0.21, "range": "1.15 eV, 120% of their mean size (0.24 eV without RPBE)", "signs": "agree"}, "clean": {"rev-vdW-DF2": -1.13, "r²SCAN+rVV10": -1.4, "optB88-vdW": -1.11, "RPBE": -0.34}}, "rise_from_the_clean_face_eV": {"rev-vdW-DF2": 0.01, "r²SCAN+rVV10": 0.03, "optB88-vdW": -0.03, "RPBE": 0.13, "range": "0.16 eV, of values near zero (0.06 eV without RPBE)", "signs": "too near zero to tell"}, "in_rev-vdW-DF2": {"bonded": "C to 1 Rh; O to 2 Rh", "bonded_on_the_clean_face": "C to 1 Rh; O to 2 Rh", "bonds_to_the_slab_Å": {"C1–Rh(s)": [2.08], "O4–Rh(s)": [2.16, 2.16]}, "own_bonds_Å": {"C1–H2": 1.1, "C1–H3": 1.1, "C1–O4": 1.39}, "bader_charge_e": -0.44, "bader_charges_e": {"C1": 0.42, "H2": 0.03, "H3": 0.04, "O4": -0.93}, "work_function_eV": {"the_layer_alone": 4.37, "with_it": 4.34}, "wavenumbers_cm-1": "162 193 245 359 488 626 908 1078 1111 1396 2907 2986", "to_the_nearest_spectators_Å": ["H2–H(l) 2.17", "H3–H(l) 2.27", "O4–H(l) 2.91"], "structure_Å": "C1 0.00 0.00 1.82; H2 0.92 -0.31 2.33; H3 -0.91 -0.36 2.31; O4 -0.02 1.36 1.57; Rh(s) -0.01 -0.75 -0.12; Rh(s) -1.35 1.59 -0.12; Rh(s) 1.30 1.61 -0.12; H(l) 2.95 -1.03 2.59; H(l) -3.12 -0.85 2.58; H(l) -0.03 4.09 2.57"}, "notes": ["Some of the clean face's values are from a cell of another width."], "run_times": ["a search for a fragment's layers with the learned potential PET-MAD (226 atoms): 5,466 s on 16 vCPUs (AMD EPYC).", "anneals by molecular dynamics, and relaxations with a learned potential, and not DFT (142 atoms): 129 s on one shared H100.", "relaxations with a learned potential, and not DFT, 2 runs (142 to 146 atoms): 2 s each on one shared H100.", "rev-vdW-DF2 relaxation of a slab in our DFT code, 8 runs (142 to 146 atoms): 173 to 615 s each on 16 vCPUs (AMD EPYC, Intel Xeon).", "a run of our DFT code that needed more memory (142 atoms): 953 s on 16 vCPUs (AMD EPYC).", "rev-vdW-DF2 single point on a slab in our DFT code, with a search for lower electronic states (142 atoms): 484 s on 32 vCPUs (AMD EPYC).", "a search for a fragment's poses with the learned potential PET-MAD (104 atoms): 152 s on 16 vCPUs (Intel Xeon).", "a search for a fragment's poses among spectators with the learned potential PET-MAD (146 atoms): 814 s on 16 vCPUs (Intel Xeon).", "rev-vdW-DF2 single point on a slab in our DFT code, with a search for lower electronic states, 4 runs (142 to 146 atoms): 87 to 1,247 s each on 16 vCPUs (AMD EPYC).", "r²SCAN+rVV10 single point on a slab in our DFT code, with a search for lower electronic states, 2 runs (142 to 146 atoms): 516 to 705 s each on 16 vCPUs (AMD EPYC, Intel Xeon).", "optB88-vdW single point on a slab in our DFT code, with a search for lower electronic states, 2 runs (142 to 146 atoms): 150 to 153 s each on 16 vCPUs (AMD EPYC).", "RPBE single point on a slab in our DFT code, with a search for lower electronic states, 2 runs (142 to 146 atoms): 96 to 143 s each on 16 vCPUs (AMD EPYC).", "rev-vdW-DF2 force constants of an adsorbate by finite differences in our DFT code (146 atoms): 2,756 s on 16 vCPUs (Intel Xeon)."]}